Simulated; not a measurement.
{"formula": "Zr2CrCo3", "space_group": "R-3m", "property": "magnetic moments under pressure", "method": {"name": "r²SCAN, from cells of slightly less and more volume with the shape and atoms relaxed, at 0 K", "program": "dft", "known_error": "In our tests of r²SCAN on three strongly magnetic metals, the net moment's fall with pressure was within 12% of the measured one in two of them, but three times too small in YFe₂, and in 29 crystals whose d ln m/d ln V was 1 or more, another meta-GGA found no magnetic order in half, and typically differed by a factor of two in the rest."}, "notes": ["The remaining notes are on the crystal's structure and ground state.", "r²SCAN puts the magnetic metals Cr, Fe and Co too low in energy beside many of their compounds, so one that has been made can seem unstable, most of all where that element is among its competing phases.", "r²SCAN can give a metal moments that are too large, or that the real one lacks, and can choose the wrong order."], "structure": {"cell": {"a": 4.973, "c": 12.175}, "sites": [["Zr", "6c", 0, 0, 0.3748], ["Cr", "3a", 0, 0, 0], ["Co", "9d", 0.5, 0, 0.5]], "relaxed_in": "r²SCAN", "starting_structure": "a calculated one from the Alexandria database"}, "values": {"log_moment_slope_with_log_volume": 2.14, "hydrostatic_bulk_modulus_GPa": 139}, "ground_state": {"method": "r²SCAN", "program": "dft", "energy_above_hull_meV_per_atom": 107, "magnetic_order": "ferromagnetic"}, "notes_on_the_results": {"notes": ["With 2% less and more volume (steps of 0.02 in ln V), and the shape and atoms relaxed, in the same magnetic order, the pressure changes by +2.88 and −2.67 GPa, which is a bulk modulus of 139 GPa. Each 1% of volume changes a by 0.26% and c by 0.48%.", "The integral of the spin density's size, which is 1.39 μB per atom, changes by −4.48% when squeezed and by +4.10% when stretched, so d ln m/d ln V is 2.14. The net moment changes by −0.182 and +0.165 μB per formula unit."]}, "run_times": {"this_property": ["r²SCAN relaxation in a fixed cell, 5 runs (6 atoms, 1,024 k-points, spin-polarised): from 14 s to 21 s (both of those: 3 steps) on 16 vCPUs (AMD EPYC), summing to 80 s."]}}